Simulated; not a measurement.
{"formula": "Sr2PdPt", "space_group": "P4/mmm", "property": "electric field gradients and quadrupole couplings", "method": {"name": "r²SCAN", "program": "our DFT code", "known_error": "These runs use's own PAW data, which differ from the ground state's."}, "notes": ["The gradients are for atoms at rest. Vzz is the tensor's principal value of largest size. A coupling is the size of eQVzz/h, for the isotope's tabulated quadrupole moment Q (Stone, IAEA, INDC(NDS)-0833, 2021).", "Spin–orbit coupling is left out, which can move the gradients at and beside Pt. In our tests it moved some heavy elements' by next to nothing, and Bi's in Bi₂Se₃ by over half.", "We haven't compared a gradient at Pt with measurement, so the known error doesn't cover it."], "caution": "Some of these results are doubtful; see the notes after them.", "structure": {"cell": {"a": 3.681, "c": 7.368}, "sites": [["Sr", "2g", 0, 0, 0.256], ["Pd", "1c", 0.5, 0.5, 0], ["Pt", "1d", 0.5, 0.5, 0.5]], "relaxed_in": "r²SCAN", "starting_structure": "a calculated one from the Alexandria database"}, "values": {"sites": {"Sr": {"Vzz_1e21_V_per_m2": -0.09, "asymmetry": 0.0, "isotope": "87Sr", "quadrupole_coupling_size_MHz": 0.65, "highest_NQR_line_MHz": 0.108}, "Pd": {"Vzz_1e21_V_per_m2": 0.43, "asymmetry": 0.0, "isotope": "105Pd", "quadrupole_coupling_size_MHz": 6.79, "highest_NQR_line_MHz": 2.04}, "Pt": {"Vzz_1e21_V_per_m2": -0.67, "asymmetry": 0.0, "Vzz_axis": "along c"}}}, "ground_state": {"method": "r²SCAN", "program": "our DFT code", "energy_above_hull_meV_per_atom": 83, "magnetic_order": "none"}, "notes_on_the_results": {"notes": ["At Pt, a coarser mesh of k-points changes the gradient by 21%.", "By Löwdin's projections in our DFT code, Pt's d orbitals hold 9.23 electrons, and dxy + dx²−y² − (dxz + dyz)/2 − dz² is +0.02, with z along the axis of Vzz. These counts move charge from anions to cations, so they compare only between sites with like neighbours, and to about 0.03 electron. A positive imbalance makes Vzz more positive, but uneven p orbitals, which aren't counted, often outweigh it.", "The gradient at Pd and Pt is what is left of large parts that cancel. In our repeats of gradients over 0.3 × 10²¹ V/m² that passed our other checks, our DFT code's and VASP's sizes differed by over a quarter at 3 of 36 sites of Pd.", "At Sr and Pd, a coarser mesh of k-points may change the gradient by up to a quarter, or by 0.04 × 10²¹ V/m² where it is small.", "The remaining notes are on the crystal's structure and ground state.", "Another structure of this formula, one from Alexandria in space group P2_1/m, lies 76 meV per atom below the crystal."]}, "run_times": {"this_property": ["Our DFT code, r²SCAN single point with electric field gradients (4 atoms, 9,900 k-points): 88 s on 4 vCPUs (Intel Xeon).", "Our DFT code, r²SCAN single point with electric field gradients on a coarser k-mesh as a check (4 atoms, 3,872 k-points): 6.0 min on 4 vCPUs (Intel Xeon).", "Our DFT code, r²SCAN single point (4 atoms, 2,028 k-points): 28 s on 4 vCPUs (Intel Xeon).", "Together these used 32 vCPU-minutes."]}}